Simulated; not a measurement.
{"series": "dissociative adsorption, as the site changes (reaction: In(CH₃)₃(g) → In(CH₃)₂* + CH₃*; crystal: InP; face: (110); cover of the other sites: none)", "what_changes": "the site", "about": "These values are gathered from the members' own records, and the series may have further members that aren't given here. A pair of members is compared in the methods that have both. The methods disagree on it if two put it in opposite orders, each by more than any stated margin, and it's otherwise too close to tell if one is within that margin. Signs are counted likewise. A percentage is null where the mean size is within the margin. Agreement between methods doesn't show that they're right.", "quantities": [{"quantity": "the adsorption energy, in eV", "methods_and_checks": ["Plane-wave PAW DFT on slabs in VASP 6.6.1, with no zero-point terms. A learned potential proposed the structures, r²SCAN+rVV10 converged them, and any other method is a single point on those. This sort of step missed our check against measurements. Against 3 measured activation energies of hydrides' and HCl's sticking on Si(001) and Ge(001), with zero-point terms added and the lowest of our mechanisms for each, r²SCAN+rVV10 was off by 0.33 eV on average (98% of their mean size), and too low in each. On the same structures the error was 0.26 eV (77%) in HSE06-D3(BJ), 0.21 eV (62%) in rev-vdW-DF2, 0.19 eV (57%) in RPBE. An apparent activation energy of sticking is only a rough measure of the saddle's energy from the gas. These checks, and any counts of repeated searches, are from calculations in our DFT code, another code. On our DFT code's structures for 81 cases, VASP's barriers and energies differed from that code's by a mean 0.016 eV in r²SCAN+rVV10 (1.4% of their mean size), by 0.009 eV or less in HSE06-D3(BJ) and RPBE (under 1%), and by 0.031 eV in rev-vdW-DF2 (3%). In the 38 quickest of 64 cases that were repeated whole, r²SCAN+rVV10's values differed by a median 0.013 eV (1%). But three of those searches ended with another path or site, and had values up to fourfold, or 1.5 eV, apart. RPBE has no dispersion term, so can put a state that dispersion binds, as it does a large adsorbed molecule, far too high. The methods' agreement is therefore also counted without it."], "members": [{"member": "at two bonded surface atoms (bare In and bare P)", "note": "Its own record lists a doubt. A deeper minimum, in which a bond had already parted, isn't counted. In its lowest product a fragment is also bonded to a further atom of the surface, and other members may have missed such a form. Its reaction energy is for the product in which In(CH₃)₂ goes to the In atom and CH₃ to the P atom, and its other values are for a path on which In(CH₃)₂ goes to the P atom and CH₃ to the In atom.", "r²SCAN+rVV10": -1.41, "HSE06-D3(BJ)": -1.51, "rev-vdW-DF2": -1.16, "RPBE": -0.07}, {"member": "at two top atoms that face each other across a trough (bare In and bare P)", "note": "Its own record lists a doubt. Its path starts with one bond already parted, for which no saddle was located. A deeper minimum, in which a bond had already parted, isn't counted.", "r²SCAN+rVV10": -1.41, "HSE06-D3(BJ)": -1.53, "rev-vdW-DF2": -1.16, "RPBE": -0.09}], "agreement": {"margin": 0.03, "all methods but RPBE": {"on_each_member's_sign": {"agree": 2, "disagree": 0}, "on_each_pair's_order": {"agree": 0, "disagree": 0, "too_close_to_tell": 1}}, "all methods": {"on_each_member's_sign": {"agree": 2, "disagree": 0}, "on_each_pair's_order": {"agree": 0, "disagree": 0, "too_close_to_tell": 1}}, "HSE06-D3(BJ) against r²SCAN+rVV10": {"on_each_member's_sign": {"agree": 2, "disagree": 0}, "on_each_pair's_order": {"agree": 0, "disagree": 0, "too_close_to_tell": 1}, "mean_difference": -0.11, "mean_absolute_difference_as_percent_of_the_mean_size": 7.8, "mean_absolute_difference_in_changes_between_members_as_percent_of_their_mean_size": null}, "rev-vdW-DF2 against r²SCAN+rVV10": {"on_each_member's_sign": {"agree": 2, "disagree": 0}, "on_each_pair's_order": {"agree": 0, "disagree": 0, "too_close_to_tell": 1}, "mean_difference": 0.25, "mean_absolute_difference_as_percent_of_the_mean_size": 17.7, "mean_absolute_difference_in_changes_between_members_as_percent_of_their_mean_size": null}, "RPBE against r²SCAN+rVV10": {"on_each_member's_sign": {"agree": 2, "disagree": 0}, "on_each_pair's_order": {"agree": 0, "disagree": 0, "too_close_to_tell": 1}, "mean_difference": 1.33, "mean_absolute_difference_as_percent_of_the_mean_size": 94.3, "mean_absolute_difference_in_changes_between_members_as_percent_of_their_mean_size": null}}}, {"quantity": "the reaction energy, in eV", "methods_and_checks": ["Plane-wave PAW DFT on slabs in VASP 6.6.1, with no zero-point terms. A learned potential proposed the structures, r²SCAN+rVV10 converged them, and any other method is a single point on those. This sort of step missed our check against measurements. Against 3 measured activation energies of hydrides' and HCl's sticking on Si(001) and Ge(001), with zero-point terms added and the lowest of our mechanisms for each, r²SCAN+rVV10 was off by 0.33 eV on average (98% of their mean size), and too low in each. On the same structures the error was 0.26 eV (77%) in HSE06-D3(BJ), 0.21 eV (62%) in rev-vdW-DF2, 0.19 eV (57%) in RPBE. An apparent activation energy of sticking is only a rough measure of the saddle's energy from the gas. These checks, and any counts of repeated searches, are from calculations in our DFT code, another code. On our DFT code's structures for 81 cases, VASP's barriers and energies differed from that code's by a mean 0.016 eV in r²SCAN+rVV10 (1.4% of their mean size), by 0.009 eV or less in HSE06-D3(BJ) and RPBE (under 1%), and by 0.031 eV in rev-vdW-DF2 (3%). In the 38 quickest of 64 cases that were repeated whole, r²SCAN+rVV10's values differed by a median 0.013 eV (1%). But three of those searches ended with another path or site, and had values up to fourfold, or 1.5 eV, apart. RPBE has no dispersion term, so can put a state that dispersion binds, as it does a large adsorbed molecule, far too high. The methods' agreement is therefore also counted without it."], "members": [{"member": "at two bonded surface atoms (bare In and bare P)", "note": "Its own record lists a doubt. A deeper minimum, in which a bond had already parted, isn't counted. In its lowest product a fragment is also bonded to a further atom of the surface, and other members may have missed such a form. Its reaction energy is for the product in which In(CH₃)₂ goes to the In atom and CH₃ to the P atom, and its other values are for a path on which In(CH₃)₂ goes to the P atom and CH₃ to the In atom.", "r²SCAN+rVV10": -1.93, "HSE06-D3(BJ)": -2.1, "rev-vdW-DF2": -1.78, "RPBE": -0.67}, {"member": "at two top atoms that face each other across a trough (bare In and bare P)", "note": "Its own record lists a doubt. A deeper minimum, in which a bond had already parted, isn't counted.", "r²SCAN+rVV10": -1.5, "HSE06-D3(BJ)": -1.61, "rev-vdW-DF2": -1.26, "RPBE": -0.22}], "agreement": {"margin": 0.03, "all methods but RPBE": {"on_each_member's_sign": {"agree": 2, "disagree": 0}, "on_each_pair's_order": {"agree": 1, "disagree": 0}}, "all methods": {"on_each_member's_sign": {"agree": 2, "disagree": 0}, "on_each_pair's_order": {"agree": 1, "disagree": 0}}, "HSE06-D3(BJ) against r²SCAN+rVV10": {"on_each_member's_sign": {"agree": 2, "disagree": 0}, "on_each_pair's_order": {"agree": 1, "disagree": 0}, "mean_difference": -0.14, "mean_absolute_difference_as_percent_of_the_mean_size": 8.2, "mean_absolute_difference_in_changes_between_members_as_percent_of_their_mean_size": 14.0}, "rev-vdW-DF2 against r²SCAN+rVV10": {"on_each_member's_sign": {"agree": 2, "disagree": 0}, "on_each_pair's_order": {"agree": 1, "disagree": 0}, "mean_difference": 0.195, "mean_absolute_difference_as_percent_of_the_mean_size": 11.4, "mean_absolute_difference_in_changes_between_members_as_percent_of_their_mean_size": 20.9}, "RPBE against r²SCAN+rVV10": {"on_each_member's_sign": {"agree": 2, "disagree": 0}, "on_each_pair's_order": {"agree": 1, "disagree": 0}, "mean_difference": 1.27, "mean_absolute_difference_as_percent_of_the_mean_size": 74.1, "mean_absolute_difference_in_changes_between_members_as_percent_of_their_mean_size": 4.7}}}]}